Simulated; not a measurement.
{"formula": "Sc3Rh4In", "space_group": "R-3m", "property": "Bader charges", "method": {"name": "r²SCAN, with Bader's analysis of the density", "program": "our DFT code", "known_error": "In our tests on over 100 crystals, our DFT code's and VASP's mean charges of an element differed by 0.01 e in the median, and by about 0.3 e at most, in perchlorates, where our DFT code's match a calculation with all the electrons."}, "notes": ["Sites are numbered by element in the order of the structure's list, and are given only where an element's atoms differ by 0.05 e or more.", "A Bader charge is not an oxidation state: in a salt it's usually smaller, and in an alloy it also counts how the atoms share the space.", "Our own script averages the atoms' charges, and gives any maximum of the density on a bond between two like atoms of a non-metal or metalloid to those atoms.", "Electrons between the atoms, as in an electride, count as an atom's unless the density has a maximum there."], "caution": "The crystal's structure or ground state is in some doubt; see the notes after the results.", "structure": {"cell": {"a": 4.531, "c": 22.16}, "sites": [["Sc", "3a", 0, 0, 0], ["Sc", "6c", 0, 0, 0.2473], ["Rh", "6c", 0, 0, 0.1225], ["Rh", "6c", 0, 0, 0.3735], ["In", "3b", 0, 0, 0.5]], "relaxed_in": "r²SCAN", "starting_structure": "a calculated one from the Alexandria database"}, "values": {"mean_charges_e": {"Sc": 1.59, "Rh": -1.28, "In": 0.38}, "charges_of_unlike_sites_e": {"Rh1": -1.22, "Rh2": -1.35}, "mean_basin_volumes_Å3": {"Sc": 9.9, "Rh": 21.3, "In": 16.3}}, "ground_state": {"method": "r²SCAN", "program": "our DFT code", "energy_above_hull_meV_per_atom": 12, "magnetic_order": "none"}, "notes_on_the_results": {"notes": ["The remaining notes are on the crystal's structure and ground state.", "The crystal lies 12 meV per atom above another structure of this formula, one from our own calculations in space group Im-3m."]}, "run_times": {"this_property": ["Our DFT code, r²SCAN single point with Bader charges (8 atoms, 864 k-points): 20 s on 4 vCPUs (AMD EPYC)."]}}